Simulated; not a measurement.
{"formula": "TiCo2Pt", "space_group": "P4/mmm", "property": "electric field gradients and quadrupole couplings", "method": {"name": "r²SCAN", "program": "dft", "known_error": "These runs use the DFT code's usual PAW data, as the ground state did."}, "notes": ["The gradients are for atoms at rest. Vzz is the tensor's principal value of largest size. A coupling is the size of eQVzz/h, for the isotope's tabulated quadrupole moment Q (Stone, IAEA, INDC(NDS)-0833, 2021).", "Spin–orbit coupling is left out, which can move the gradients at and beside Pt. In our tests it moved some heavy elements' by next to nothing, and Bi's in Bi₂Se₃ by over half.", "We haven't compared a gradient at Pt with measurement, so the known error doesn't cover it.", "The gradients are those of the magnetic state, whose order, uneven filling of the orbitals or slight distortion can give a site a gradient or an asymmetry that the structure's symmetry forbids. Where it makes a site's atoms differ, the largest is given. An NQR line leaves out the hyperfine field of that order, which would split it.", "The remaining notes are on the crystal's structure and ground state.", "r²SCAN puts the magnetic metals Cr, Fe and Co too low in energy beside many of their compounds, so one that has been made can seem unstable, most of all where that element is among its competing phases.", "r²SCAN can give a metal moments that are too large, or that the real one lacks, and can choose the wrong order."], "caution": "Some of these results are doubtful; see the notes after them.", "structure": {"cell": {"a": 3.692, "c": 3.787}, "sites": [["Ti", "1a", 0, 0, 0], ["Co", "2e", 0, 0.5, 0.5], ["Pt", "1c", 0.5, 0.5, 0]], "relaxed_in": "r²SCAN", "starting_structure": "a calculated one from the Alexandria database"}, "values": {"sites": {"Ti": {"Vzz_1e21_V_per_m2": 1.07, "asymmetry": 0.0, "isotope": "49Ti", "quadrupole_coupling_size_MHz": 6.4, "highest_NQR_line_MHz": 1.37}, "Co": {"Vzz_1e21_V_per_m2": 5.33, "asymmetry": 0.11, "isotope": "59Co", "quadrupole_coupling_size_MHz": 54.2, "highest_NQR_line_MHz": 11.6}, "Pt": {"Vzz_1e21_V_per_m2": -13.4, "asymmetry": 0.0, "Vzz_axis": "along c"}}}, "ground_state": {"method": "r²SCAN", "program": "dft", "energy_above_hull_meV_per_atom": 10, "magnetic_order": "ferrimagnetic"}, "notes_on_the_results": {"notes": ["By Löwdin's projections in the DFT code, Pt's d orbitals hold 8.96 electrons, and dxy + dx²−y² − (dxz + dyz)/2 − dz² is −0.03, with z along the axis of Vzz. These counts move charge from anions to cations, so they compare only between sites with like neighbours, and to about 0.03 electron. A positive imbalance makes Vzz more positive, but uneven p orbitals, which aren't counted, often outweigh it.", "The gradient at Pt is what is left of large parts that cancel.", "At Ti and Co, a coarser mesh of k-points may change the gradient by up to a quarter, or by 0.04 × 10²¹ V/m² where it is small."]}, "run_times": {"this_property": ["r²SCAN single point with electric field gradients (4 atoms, 18,900 k-points, spin-polarised): 1.7 min on 16 vCPUs (Intel Xeon).", "r²SCAN single point with electric field gradients on a coarser k-mesh as a check (4 atoms, 7,260 k-points, spin-polarised): 4.0 min on 4 vCPUs (Intel Xeon).", "r²SCAN single point (4 atoms, 3,888 k-points, spin-polarised): 88 s on 4 vCPUs (AMD EPYC).", "Together these used 49 vCPU-minutes."]}}